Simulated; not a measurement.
{"series": "Permittivity and gap: Ruddlesden–Popper Sr₄Ti₃O₁₀ with 4 M for Sr in 2 formula units, in the lowest arrangement found, stress-free", "what_changes": "M", "about": "These values are gathered from the members' own records, and the series may have further members that aren't given here. A pair of members is compared in the methods that have both. The methods disagree on it if two put it in opposite orders, each by more than any stated margin, and it's otherwise too close to tell if one is within that margin. Signs are counted likewise. A percentage is null where the mean size is within the margin. Agreement between methods doesn't show that they're right.", "quantities": [{"quantity": "1000 over the mean static permittivity", "methods_and_checks": ["DFT in VASP at 0 K, in small ordered cells, from structures that the learned potential PET-MAD proposed. Each functional has its own relaxations. A ferroelectric cell's permittivity is that of one frozen domain. So a dopant or strain that makes it more polar can lower it here, and yet raise it at room temperature, by bringing the Curie point nearer. No such permittivity has a check against measurements. Of the checks against measurements that bear on such cells, r²SCAN+rVV10 passed 2 and missed 3, as the members' records say. It missed the check of changes with doping and alloying. A doped cell is one arrangement in one shape of cell, either of which can decide the sign of a change."], "members": [{"member": "Ba", "note": "As the cell repeats, its added Ba atoms form endless sheets of sites under 4 Å apart. By formal charges, its ions' shifts give a polarisation in µC/cm² of 8.2 in r²SCAN+rVV10, 8.3 in PBEsol and 0 in the LDA. Its own record lists a doubt.", "r²SCAN+rVV10": 7.0, "PBEsol": 6.6, "LDA": 2.2}, {"member": "Ca", "note": "As the cell repeats, its added Ca atoms form endless sheets of sites under 4 Å apart. By formal charges, its ions' shifts give a polarisation in µC/cm² of 8.7 in r²SCAN+rVV10, 13.6 in PBEsol and 12.3 in the LDA. Its own record lists a doubt.", "r²SCAN+rVV10": 9.1, "PBEsol": 10.2, "LDA": 13.9}, {"member": "Pb", "note": "As the cell repeats, its added Pb atoms form endless sheets of sites under 4 Å apart. By formal charges, its ions' shifts give a polarisation in µC/cm² of 4.9 in r²SCAN+rVV10, 5.7 in PBEsol and 2.9 in the LDA. Its own record lists a doubt.", "r²SCAN+rVV10": 11.6, "PBEsol": 8.6, "LDA": 7.7}], "agreement": {"margin": 0.3, "all methods": {"on_each_member's_sign": {"agree": 3, "disagree": 0}, "on_each_pair's_order": {"agree": 2, "disagree": 1}}, "PBEsol against r²SCAN+rVV10": {"on_each_member's_sign": {"agree": 3, "disagree": 0}, "on_each_pair's_order": {"agree": 2, "disagree": 1}, "mean_difference": -0.767, "mean_absolute_difference_as_percent_of_the_mean_size": 16.2, "mean_absolute_difference_in_changes_between_members_as_percent_of_their_mean_size": 89.1}, "LDA against r²SCAN+rVV10": {"on_each_member's_sign": {"agree": 3, "disagree": 0}, "on_each_pair's_order": {"agree": 2, "disagree": 1}, "mean_difference": -1.3, "mean_absolute_difference_as_percent_of_the_mean_size": 48.7, "mean_absolute_difference_in_changes_between_members_as_percent_of_their_mean_size": 208.7}}}, {"quantity": "the permittivity between fields of ±1 MV/cm along the most polarisable axis", "methods_and_checks": ["DFT in VASP at 0 K, in small ordered cells, from structures that the learned potential PET-MAD proposed. Each functional has its own relaxations. Of the checks against measurements that bear on such cells, r²SCAN+rVV10 passed none and missed 1, as the members' records say. A doped cell is one arrangement in one shape of cell, either of which can decide the sign of a change."], "members": [{"member": "Ba", "note": "As the cell repeats, its added Ba atoms form endless sheets of sites under 4 Å apart. The field switches it in r²SCAN+rVV10 and PBEsol. Its own record lists a doubt.", "r²SCAN+rVV10": 202.0, "PBEsol": 206.0, "LDA": 161.0}, {"member": "Ca", "note": "As the cell repeats, its added Ca atoms form endless sheets of sites under 4 Å apart. The field switches it in r²SCAN+rVV10. Its own record lists a doubt.", "r²SCAN+rVV10": 193.0, "PBEsol": 112.0, "LDA": 88.6}, {"member": "Pb", "note": "As the cell repeats, its added Pb atoms form endless sheets of sites under 4 Å apart. Its own record lists a doubt.", "r²SCAN+rVV10": 107.0, "PBEsol": 123.0, "LDA": 117.0}], "agreement": {"margin": 4.8, "all methods": {"on_each_member's_sign": {"agree": 3, "disagree": 0}, "on_each_pair's_order": {"agree": 2, "disagree": 1}}, "PBEsol against r²SCAN+rVV10": {"on_each_member's_sign": {"agree": 3, "disagree": 0}, "on_each_pair's_order": {"agree": 2, "disagree": 1}, "mean_difference": -20.3, "mean_absolute_difference_as_percent_of_the_mean_size": 20.1, "mean_absolute_difference_in_changes_between_members_as_percent_of_their_mean_size": 102.1}, "LDA against r²SCAN+rVV10": {"on_each_member's_sign": {"agree": 3, "disagree": 0}, "on_each_pair's_order": {"agree": 2, "disagree": 1}, "mean_difference": -45.1, "mean_absolute_difference_as_percent_of_the_mean_size": 31.0, "mean_absolute_difference_in_changes_between_members_as_percent_of_their_mean_size": 120.4}}}, {"quantity": "the gap, in eV", "methods_and_checks": ["DFT in VASP at 0 K, in small ordered cells, from structures that the learned potential PET-MAD proposed. Each functional has its own relaxations, but for the hybrids and any G₀W₀, which are on the r²SCAN+rVV10 structures. Of the checks against measurements that bear on such cells, HSE06 passed 1 and missed none, as the members' records say. A doped cell is one arrangement in one shape of cell, either of which can decide the sign of a change."], "members": [{"member": "Ba", "note": "As the cell repeats, its added Ba atoms form endless sheets of sites under 4 Å apart. Its own record lists a doubt.", "r²SCAN+rVV10": 2.29, "PBEsol": 1.89, "LDA": 1.79, "HSE06": 3.41, "dielectric-dependent hybrid": 3.45}, {"member": "Ca", "note": "As the cell repeats, its added Ca atoms form endless sheets of sites under 4 Å apart. Its own record lists a doubt.", "r²SCAN+rVV10": 2.43, "PBEsol": 2.1, "LDA": 2.09, "HSE06": 3.58, "dielectric-dependent hybrid": 3.64}, {"member": "Pb", "note": "As the cell repeats, its added Pb atoms form endless sheets of sites under 4 Å apart. Its own record lists a doubt.", "r²SCAN+rVV10": 2.29, "PBEsol": 1.96, "LDA": 1.68, "HSE06": 3.23, "dielectric-dependent hybrid": 3.15}], "agreement": {"margin": 0.02, "all methods": {"on_each_member's_sign": {"agree": 3, "disagree": 0}, "on_each_pair's_order": {"agree": 2, "disagree": 1}}, "PBEsol against r²SCAN+rVV10": {"on_each_member's_sign": {"agree": 3, "disagree": 0}, "on_each_pair's_order": {"agree": 2, "disagree": 0, "too_close_to_tell": 1}, "mean_difference": -0.353, "mean_absolute_difference_as_percent_of_the_mean_size": 15.1, "mean_absolute_difference_in_changes_between_members_as_percent_of_their_mean_size": 50.0}, "LDA against r²SCAN+rVV10": {"on_each_member's_sign": {"agree": 3, "disagree": 0}, "on_each_pair's_order": {"agree": 2, "disagree": 0, "too_close_to_tell": 1}, "mean_difference": -0.483, "mean_absolute_difference_as_percent_of_the_mean_size": 20.7, "mean_absolute_difference_in_changes_between_members_as_percent_of_their_mean_size": 192.9}, "HSE06 against r²SCAN+rVV10": {"on_each_member's_sign": {"agree": 3, "disagree": 0}, "on_each_pair's_order": {"agree": 2, "disagree": 0, "too_close_to_tell": 1}, "mean_difference": 1.07, "mean_absolute_difference_as_percent_of_the_mean_size": 45.8, "mean_absolute_difference_in_changes_between_members_as_percent_of_their_mean_size": 150.0}, "dielectric-dependent hybrid against r²SCAN+rVV10": {"on_each_member's_sign": {"agree": 3, "disagree": 0}, "on_each_pair's_order": {"agree": 2, "disagree": 0, "too_close_to_tell": 1}, "mean_difference": 1.08, "mean_absolute_difference_as_percent_of_the_mean_size": 46.1, "mean_absolute_difference_in_changes_between_members_as_percent_of_their_mean_size": 250.0}}}]}